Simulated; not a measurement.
{"formula": "LaScGe2O7", "space_group": "C2", "property": "elastic stiffness", "method": {"name": "r²SCAN, from the stresses under strains of about 1% with the atoms relaxed, at 0 K", "program": "dft", "known_error": "In our tests of r²SCAN on semiconductors and insulators without moments, the bulk modulus was typically 6% from the measured one (167 crystals), and the shear modulus 4%, mostly too high (57)."}, "notes": ["The constants are the independent ones, in Voigt's notation, with x along a and y in the plane of a and b.", "The first three moduli are a polycrystal's, as Hill's means of Reuss's and Voigt's bounds, and they give the sound speeds and the Debye temperature. The hydrostatic bulk modulus is a single crystal's, in the limit of zero pressure. The minimum conductivity is Cahill's estimate of what vibrations alone would carry in the same solid fully disordered, at high temperature, and isn't the crystal's.", "An elastically stable crystal can still have unstable vibrations.", "The remaining notes are on the crystal's structure and ground state.", "The gap in r²SCAN is typically 20 to 30% too narrow, by our tests."], "values": {"bulk_modulus_GPa": 123, "shear_modulus_GPa": 49.5, "young_modulus_GPa": 131, "poisson_ratio": 0.32, "elastically_stable": true, "elastic_constants_GPa": {"C11": 259, "C12": 83.3, "C13": 105, "C22": 153, "C23": 104, "C33": 184, "C44": 56.6, "C55": 72.3, "C66": 46.4, "C15": -1.5, "C25": 39.2, "C35": 18.8, "C46": 21.2}, "density_g_per_cm3": 4.85, "hydrostatic_bulk_modulus_GPa": 115, "bulk_modulus_bounds_GPa": [115, 131], "shear_modulus_bounds_GPa": [43.8, 55.3], "universal_anisotropy_index": 1.4, "bulk_over_shear_modulus": 2.49, "young_moduli_along_x_y_z_GPa": [187, 78.1, 102], "linear_compressibilities_along_x_y_z_per_TPa": [1.31, 5.32, 2.04], "longitudinal_sound_speed_km_per_s": 6.24, "transverse_sound_speed_km_per_s": 3.19, "mean_sound_speed_km_per_s": 3.58, "debye_temperature_K": 445, "minimum_lattice_thermal_conductivity_W_per_m_K": 1.2}, "structure": {"cell": {"a": 7.082, "b": 8.912, "c": 4.857, "beta": 100.08}, "sites": [["La", "2a", 0, 0, 0], ["Sc", "2a", 0, 0.5963, 0], ["Ge", "4c", 0.2228, 0.2788, 0.4229], ["O", "2b", 0, 0.2075, 0.5], ["O", "4c", 0.115, 0.7853, 0.2654], ["O", "4c", 0.1969, 0.4443, 0.228], ["O", "4c", 0.2242, 0.6298, 0.7859]], "relaxed_in": "r²SCAN", "starting_structure": "a calculated one from the Alexandria database"}, "ground_state": {"method": "r²SCAN", "program": "dft", "energy_above_hull_meV_per_atom": 10, "magnetic_order": "none"}, "run_times": {"this_property": ["r²SCAN relaxation in a fixed cell for the elastic constants, 9 runs (11 atoms, 128 k-points): from 10 s (1 step) to 64 s (5 steps) on 16 vCPUs, summing to 3.7 min."]}}